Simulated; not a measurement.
{"formula": "SrPt6Ga4", "space_group": "P-6m2", "property": "optical response and colour of a metal", "method": {"name": "r²SCAN", "program": "dft", "known_error": "In our tests on 21 metals, its reflectance near 633 nm missed the measured one by 4 percentage points in the median, but by 19 to 28 in copper, TiN and AuAl₂, and in an earlier test by 38 in VN."}, "notes": ["The spectrum is that of independent particles, without local fields or spin–orbit coupling. The free electrons' damping isn't calculated, but taken as 0.1 eV. The transitions between bands are smeared by 0.1 eV, and their lifetimes, which would smooth peaks and dips, are left out.", "A reflectance is a flat surface's at normal incidence, and the colour is that of its mirror reflection in daylight. They and ε are means over polarisations. The film is free-standing and has that mean ε, and the sunlight is AM1.5G. The sphere is far smaller than the wavelength, and a value for a range is a mean over photon energy.", "The lowest plasmon is taken as the first energy at which ε₁ rises through zero with an ε₂ under 2, or under 5 if that zero is sharp. The strongest peak of energy loss can lie far higher. Over 8 eV ε₁ often grazes zero, so the plasmon can be many eV wide, and another zero could have counted. Its energy hasn't been tested against measurement."], "values": {"unscreened_plasma_energy_of_free_electrons_eV": 3.79, "least_unscreened_plasma_energy_over_polarisations_eV": 3.33, "polarisation_of_plasmon_and_onset": "across c", "lowest_plasmon_eV": 12.49, "interband_onset_eV": null, "reflectance_percent": {"450 nm": 54, "550 nm": 54, "633 nm": 56, "650 nm": 57}, "permittivity_at_633_nm": {"ε1": -2.1, "ε2": 20}, "interband_ε2": {"0.5 eV": 76, "0.75 eV": 53, "1 eV": 26, "1.25 eV": 23, "1.5 eV": 27, "2 eV": 19, "3 eV": 12, "5 eV": 6.3}, "plasmonic_quality_−ε1/ε2_at_633_nm": 0.1, "colour_CIELAB": {"L*": 79, "a*": 2, "b*": 1, "C*": 2}, "sunlight_absorbed_by_an_opaque_piece_percent": 41, "daylight_through_a_10_nm_film_percent": 24, "width_of_hyperbolic_range_eV": 0.0, "absorption_of_a_small_sphere_in_water_um2_per_um3": {"400 to 700 nm": 16, "700 to 1350 nm": 5.4}, "mean_interband_ε2_from_800_to_2500_nm": 37}, "structure": {"cell": {"a": 7.321, "c": 3.965}, "sites": [["Sr", "1a", 0, 0, 0], ["Pt", "3j", 0.5331, 0.4669, 0], ["Pt", "3k", 0.2001, 0.7999, 0.5], ["Ga", "1c", "1/3", "2/3", 0], ["Ga", "3k", 0.8015, 0.1985, 0.5]], "relaxed_in": "r²SCAN", "starting_structure": "a calculated one from the Alexandria database"}, "ground_state": {"method": "r²SCAN", "program": "dft", "energy_above_hull_meV_per_atom": 7, "magnetic_order": "none"}, "notes_on_the_results": {"notes": ["The free electrons' plasma energy is 3.79 eV (4.0 across c and 3.3 along c). The plasmon is given for light polarised across c, where the crystal conducts best. That polarisation's ε₁ first rises through zero at 1.25 eV, but with an ε₂ of 23 that is too damped to count as a plasmon. The lowest zero that is sharp, or has little loss, is the plasmon at 12.49 eV.", "For light polarised across c, the ε₂ of the transitions between bands is already over 1 at 0.3 eV, the lowest energy that is looked at, so no onset is given. A clear window, in which it stays under 1 just above the plasmon, is looked for only where the plasmon lies under 5 eV.", "At 633 nm, by axis, ε is −3.8 + 18i across c and 1.5 + 23i along c.", "The absorption of a small sphere of it in water has no strong, clear peak between 0.5 and 5 eV, but rises to 63 μm² per μm³ by 5 eV. The sphere's plasmon needs ε₁ near −3.5 and a small ε₂.", "From 1.54 eV to 2.46 eV, ε₁ is negative for one polarisation and positive for another, and that is the widest of several such stretches. But to count as hyperbolic it has to be larger in size than ε₂ in both, and no such range is 0.05 eV wide. Within that stretch it comes nearest at 1.77 eV, where ε is −6.2 + 23i across c and 6.8 + 24i along c."]}, "run_times": {"this_property": ["r²SCAN single point with independent-particle optics (11 atoms, 396 k-points, 178 bands, k·p interpolation between the k-points): 2.3 min on 4 vCPUs (AMD EPYC)."]}}